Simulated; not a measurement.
{"material": "amorphous Ta₅₈Ge₂₅Zn₉Al₈ oxide", "nominal_atomic_percent": {"Al": 2.53, "Ge": 7.91, "O": 68.35, "Ta": 18.35, "Zn": 2.85}, "how_its_cells_were_made": "The learned potential PET-MAD-S 1.6 cooled 6 melts of about 101 atoms (starting temperature 4000 to 4300 K) at 87 to 95 K/ps, with its pressure corrected to DFT's, to 45% of their starting temperature, and then to 300 K in a few ps. VASP, in r²SCAN+rVV10 without spin, then relaxed each glass's atoms and volume at 0 K. Springs kept the hot anions from pairing. So fast a quench leaves more disorder than a real glass has, and the composition may really crystallise or unmix.", "cell": "Number 5 of 6. One cell's values scatter about the glass's.", "atoms_in_the_cell": {"Al": 3, "Ge": 8, "O": 71, "Ta": 19, "Zn": 3}, "structure": {"method": "A learned potential's quench, last relaxed in r²SCAN+rVV10 by our DFT code.", "cubic_cell_side_angstrom": 11.103, "positions_angstrom": {"Al": [[4.5, 3.11, 8.05], [8.34, 1.18, 6.3], [2.92, 3.07, 2.4]], "Ge": [[0.9, 4.23, 0.15], [2.72, 5.94, 3.48], [8.18, 9.08, 0.94], [2.77, 7.99, 0.22], [5.13, 6.45, 10.18], [4.19, 5.9, 6.57], [5.73, 1.67, 2.7], [7.21, 5.04, 8.76]], "O": [[6.96, 1.87, 0.25], [4.81, 8.7, 3.8], [0.31, 9.21, 6.45], [6.43, 6.56, 3.5], [4.76, 0.18, 10.44], [4.03, 9.04, 0.85], [1.7, 3.91, 6.98], [9.8, 8.12, 4.54], [1.99, 8.76, 4.55], [9.0, 10.83, 7.35], [2.15, 0.04, 8.43], [5.68, 6.46, 0.72], [7.61, 1.33, 2.8], [3.48, 6.9, 2.23], [9.71, 9.24, 10.99], [1.04, 6.37, 3.67], [5.82, 2.18, 8.83], [8.69, 7.35, 1.29], [10.46, 4.34, 8.0], [5.49, 0.01, 2.06], [6.38, 3.33, 2.4], [9.55, 2.23, 7.11], [1.06, 1.15, 5.67], [2.86, 8.62, 7.13], [0.33, 1.79, 8.38], [7.61, 10.28, 10.78], [8.07, 3.55, 8.38], [10.8, 5.05, 1.07], [1.28, 5.09, 9.78], [8.78, 1.1, 9.51], [2.67, 10.59, 2.5], [4.14, 1.96, 1.76], [5.48, 4.95, 9.25], [2.3, 3.91, 1.04], [6.66, 0.8, 6.42], [7.79, 2.88, 5.57], [9.03, 3.54, 10.82], [4.86, 4.34, 6.77], [0.35, 2.69, 10.49], [3.39, 6.59, 5.07], [0.32, 6.37, 6.34], [2.31, 0.76, 0.14], [1.97, 9.05, 10.05], [5.18, 7.39, 6.48], [2.9, 6.04, 7.73], [8.86, 9.94, 2.32], [5.73, 7.7, 9.08], [6.6, 8.81, 1.65], [8.36, 4.62, 1.93], [0.77, 7.51, 8.58], [10.82, 9.78, 9.03], [0.07, 10.87, 3.41], [1.92, 1.93, 3.31], [1.13, 7.65, 0.79], [7.69, 5.72, 7.24], [3.29, 4.33, 3.55], [9.79, 1.88, 1.88], [9.04, 0.32, 4.9], [3.35, 10.72, 5.13], [3.16, 2.8, 9.22], [10.5, 3.71, 5.36], [10.18, 6.61, 10.21], [5.08, 1.65, 4.31], [7.57, 8.59, 6.06], [3.41, 6.68, 10.38], [4.0, 1.8, 6.95], [8.23, 8.48, 8.56], [7.73, 5.79, 10.23], [8.42, 5.34, 4.84], [5.11, 9.82, 6.52], [6.67, 10.44, 8.53]], "Ta": [[8.14, 2.77, 1.4], [6.38, 0.78, 9.86], [5.41, 7.56, 2.3], [3.8, 8.73, 5.37], [1.09, 5.55, 7.97], [1.45, 9.38, 8.0], [9.09, 5.73, 0.47], [1.78, 0.26, 4.0], [3.87, 11.03, 1.11], [0.44, 7.65, 4.99], [8.81, 4.19, 6.32], [6.46, 8.7, 7.6], [4.93, 0.67, 5.9], [0.08, 8.15, 10.36], [0.4, 2.64, 6.53], [8.88, 10.13, 9.14], [9.39, 0.4, 3.07], [1.92, 1.53, 9.6], [9.75, 2.7, 9.17]], "Zn": [[7.12, 4.72, 3.53], [9.4, 9.58, 5.92], [7.94, 7.18, 4.84]]}}, "density": {"method": "The volume that VASP's r²SCAN+rVV10 gave after the learned potential's quench.", "known_error": "It was 4% from the measured density (root mean square) in 45 oxide glasses and dense films.", "g_per_cm3": 6.59}, "thermal_conductivity": {"method": "Calculated by the harmonic theory of Allen and Feldman, in r²SCAN+rVV10 without spin, by our plane-wave PAW DFT code. That relaxed the cell's atoms again at its volume, to 0.003 eV/Å, and found its force constants by perturbation theory, at 500 eV and Γ. They were interpolated to 4×4×4 wavevectors, with the long-ranged forces of the Born charges. A mode's diffusivity sums its couplings to the others by the heat flux, and we gave that sum's delta function a Gaussian's standard deviation of 1.1 meV, which is four spacings of the lower half of the modes. The modes have Bose–Einstein statistics, and the structure is frozen at every temperature. Anharmonicity, the long free paths of sound waves, any electrons' heat and a film's interfaces are left out.", "known_error": "It usually reads low, and it failed its check on films. For about 55 bulk oxide glasses at room temperature, it gave a median 0.8 of the measured value, and 0.65 to 1.1 for eight in ten. About a quarter of those were measured as diffusivities, which we multiplied by our own heat capacities. For 19 oxide and nitride films the median was 0.8 too, but that range was 0.5 to 1.6, and it predicted the changes between one laboratory's films no better than assuming none. In–Zn and In–Ga–Zn oxides read 0.45 to 0.75, and no oxide of Hf or Zr could be checked. Other temperatures are nearly unchecked, and the cold values can be much lower still, as Si₃N₄'s was at 100 K.", "at_300_k_w_per_m_k": 0.683, "along_x_y_and_z_at_300_k_w_per_m_k": [0.719, 0.653, 0.677], "by_temperature_w_per_m_k": {"100 K": 0.355, "150 K": 0.478, "200 K": 0.567, "250 K": 0.633, "300 K": 0.683, "400 K": 0.749, "500 K": 0.788, "600 K": 0.813}}, "dielectric_response": {"method": "Perturbation theory in r²SCAN+rVV10 by our DFT code, on a shifted 2×2×2 mesh, with the ions' part from the harmonic modes at Γ. One soft mode can dominate that part in a cell.", "known_error": "These weren't themselves checked against measurements. In 356 oxide cells both constants were a median 2% above those of a method in VASP, whose static constant erred by about 25% against measured oxides. That one was 1.6 to 1.8 times too high for five of nine films with much La or Zr, and only 0.4 to 0.6 of the four highest measured constants, those of Nb₂O₅, SrTa₂O₆, LaLuO₃ and a bismuth borate.", "electronic_dielectric_constant": 3.86, "static_dielectric_constant": 13.8, "mean_born_charges_e": {"Al": 3.41, "Ge": 3.85, "O": -2.2, "Ta": 5.67, "Zn": 2.4}}, "run_times": ["r²SCAN+rVV10 relaxation, perturbation theory with a field and Allen–Feldman sums in our DFT code (104 atoms): 704 s on 16 vCPUs (AMD EPYC)."]}